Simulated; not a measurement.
{"formula": "Ba6Al5N", "space_group": "R-3c", "property": "electric field gradients and quadrupole couplings", "method": {"name": "r²SCAN", "program": "dft", "known_error": "In our tests on 74 crystals, 83 quadrupole couplings of various elements lay typically 10% from the measured ones, and within 25% four times in five, though small ones can be far off."}, "notes": ["The gradients are for atoms at rest. Vzz is the tensor's principal value of largest size. A coupling is the size of eQVzz/h, for the isotope's tabulated quadrupole moment Q (Stone, IAEA, INDC(NDS)-0833, 2021). A site's number counts its element's sites in the structure's order."], "caution": "Some of these results are doubtful; see the notes after them.", "values": {"sites": {"Ba": {"Vzz_1e21_V_per_m2": -8.09, "asymmetry": 0.55, "isotope": "137Ba", "quadrupole_coupling_size_MHz": 46.2, "highest_NQR_line_MHz": 24.2}, "Al1": {"Vzz_1e21_V_per_m2": -2.06, "asymmetry": 0.0, "Vzz_axis": "along c", "isotope": "27Al", "quadrupole_coupling_size_MHz": 7.29, "highest_NQR_line_MHz": 2.19}, "Al2": {"Vzz_1e21_V_per_m2": -0.72, "asymmetry": 0.74, "Vzz_axis": "at right angles to c", "isotope": "27Al", "quadrupole_coupling_size_MHz": 2.56, "highest_NQR_line_MHz": 0.707}, "N": {"Vzz_1e21_V_per_m2": 0.98, "asymmetry": 0.0, "isotope": "14N", "quadrupole_coupling_size_MHz": 0.484, "highest_NQR_line_MHz": 0.363}}}, "structure": {"cell": {"a": 8.058, "c": 42.909}, "sites": [["Ba", "36f", 0.0121, 0.4469, 0.202], ["Al", "12c", 0, 0, 0.1985], ["Al", "18e", 0.8043, 0, 0.25], ["N", "6b", 0, 0, 0]], "relaxed_in": "r²SCAN", "starting_structure": "a guess, made by putting other elements into another crystal's structure, and relaxing or resizing it with learned potentials"}, "ground_state": {"method": "r²SCAN", "program": "dft", "energy_above_hull_meV_per_atom": 44, "magnetic_order": "none"}, "notes_on_the_results": {"notes": ["By Löwdin's projections, Al1's p orbital along the axis of Vzz holds 0.84 electrons, and the two across it 0.70 each on average; Al2's p orbital along the axis of Vzz holds 0.79 electrons, and the two across it 0.74 each on average. These counts move charge from anions to cations, so they compare only between sites with like neighbours, and to about 0.03 electron. In our tests an imbalance of under 0.2 electron followed the gradient poorly.", "At Ba and N, a coarser mesh of k-points may change the gradient by up to a quarter, or by 0.04 × 10²¹ V/m² where it is small."]}, "run_times": {"this_property": ["r²SCAN single point with electric field gradients, 2 runs (24 atoms): 11 s (108 k-points) and 19 s (256 k-points) on 16 vCPUs (AMD EPYC).", "r²SCAN single point (24 atoms, 108 k-points): 18 s on 16 vCPUs (AMD EPYC).", "Together these used 13 vCPU-minutes."]}}